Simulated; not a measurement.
{"material": "Ag(111) on Ta-ended TaN(0001) (ε-TaN structure)", "family": "metal films on conducting carbides and nitrides", "design": {"metal": "Ag(111)", "substrate": "epsilon-TaN(0001):Ta"}, "interface": "Ag(111) on Ta-ended TaN(0001) (ε-TaN structure)", "metal_structure": "fcc", "model": "A clean film on a clean face, at 0 K. It is strained to a common cell with at least six of its atoms to a layer, and never to a smaller one or a multiple of that, even where the two lattices match, so it usually meets the face at many different sites. The work of adhesion is the work to part them, or twice the metal's surface energy if that is less. The contact angle follows from it by the Young–Dupré equation.", "method": "r²SCAN+rVV10 with PAW at 450 eV, in the DFT code. The learned potential PET-MAD searched for the face's reconstruction and the film's placing, and DFT relaxed the lowest that it found, with the ceramic's lower half held and the film's outer layers rigid. There is no dipole correction. Each material's crystal and surface energy, and an insulator's band edges, were calculated once beforehand, and aren't among this design's timed runs.", "check_against_measurements": {"summary": "The work of adhesion was compared with published wetting, mostly read at second hand (Samsonov 1980, Xiao 1996, Nicholas 1998, Frage 2002, and others). Nearly all is of liquid drops, whose works were divided by 0.78, the median ratio of the liquids' measured tensions to the calculated surface energies. Only six pairs on these crystals were scored, too few for a verdict. Changes between Ag, Cu, Co and Ni on TiN were 0.89 J/m² off, against 1.68 for predicting none. The one change of substrate was 2.7 J/m² off, against a single doubtful angle for Co on ZrN, so the least change is supported only for a change of metal. On TiN and TiC, Ag, Cu, Co and Sn came out 0.5 to 1.2 J/m² too high. Pairs that reacted in the laboratory or were disputed were left out, though some are allowed here, such as Co on TiC. The angle was not scored, and the height is unchecked. Those six are all on the rock salt structure. Two that were found later, Cu on Mo₂C and Ag on Ti₂SnC, were missed by 0.1 and 0.2 J/m². The second was calculated to wet fully, so its value is just twice silver's surface energy. The other structures are unchecked, as are films of Sb, Bi and compounds.", "properties": {"work of adhesion": {"bar": "missed, with an error in a change of 1.30 J/m² where at most 0.45 was allowed, on 4 independent changes where 8 were needed", "least_change_taken_as_resolved": "1.5 J/m²"}}}, "warnings": ["This face's ending names its highest atoms, or an ionic crystal's highest cation, which needn't make up its whole outer plane."], "work_of_adhesion_J_per_m2": 2.48, "work_to_part_J_per_m2": 3.57, "work_to_part_before_sides_relax_J_per_m2": 3.81, "work_to_part_by_PET_MAD_J_per_m2": 3.24, "given_back_as_sides_relax_J_per_m2": {"film": 0.22, "ceramic": 0.02}, "contact_angle_degrees": 0, "metal_surface_energy_J_per_m2": 1.24, "ceramic_surface_energy_mean_of_both_faces_J_per_m2": 3.96, "first_layer_above_highest_ceramic_atom_angstrom": 2.24, "first_layer_to_nearest_ceramic_atom": {"Ag–Ta": {"least_angstrom": 2.69, "mean_angstrom": 2.74, "film_atoms": 13, "film_atoms_near_the_least": 13, "near_means_within_angstrom": 0.35}, "Ag–N": {"least_angstrom": 3.49, "mean_angstrom": 3.82, "film_atoms": 13, "film_atoms_near_the_least": 5, "near_means_within_angstrom": 0.35}}, "in_the_top_angstrom_of_a_cell_of_the_bare_face": "2 Ta", "area_angstrom2": 93.3, "film_principal_strains": [-0.0012, -0.0012], "angle_as_laid_between_film_shortest_in_plane_bond_and_face_shortest_repeat_degrees": 13.9, "k_mesh": [3, 3, 1], "crystals": ["TaN is indexed in P-62m, with a = 5.189 Å, c = 2.904 Å, as DFT relaxed it. It started from the Crystallography Open Database's entry 2106407, which PET-MAD relaxed first."], "structure_relaxed_by_PET_MAD": {"cell_angstrom": [[10.378, 0.0, 0.0], [-5.189, 8.988, 0.0], [0.0, 0.0, 27.631]], "elements": ["Ta", "Ta", "Ta", "Ta", "N", "N", "N", "N", "N", "N", "N", "N", "N", "N", "N", "N", "Ta", "Ta", "Ta", "Ta", "Ta", "Ta", "Ta", "Ta", "Ta", "Ta", "Ta", "Ta", "N", "N", "N", "N", "N", "N", "N", "N", "N", "N", "N", "N", "Ta", "Ta", "Ta", "Ta", "Ta", "Ta", "Ta", "Ta", "Ta", "Ta", "Ta", "Ta", "N", "N", "N", "N", "N", "N", "N", "N", "N", "N", "N", "N", "Ta", "Ta", "Ta", "Ta", "Ta", "Ta", "Ta", "Ta", "Ag", "Ag", "Ag", "Ag", "Ag", "Ag", "Ag", "Ag", "Ag", "Ag", "Ag", "Ag", "Ag", "Ag", "Ag", "Ag", "Ag", "Ag", "Ag", "Ag", "Ag", "Ag", "Ag", "Ag", "Ag", "Ag", "Ag", "Ag", "Ag", "Ag", "Ag", "Ag", "Ag", "Ag", "Ag", "Ag", "Ag", "Ag", "Ag", "Ag", "Ag", "Ag", "Ag", "Ag", "Ag", "Ag", "Ag", "Ag", "Ag", "Ag", "Ag", "Ag"], "positions_angstrom": [[5.189, 8.987, 5.5], [7.783, 4.494, 5.5], [-0.0, 8.987, 5.5], [2.594, 4.494, 5.5], [-3.256, 8.987, 5.515], [-0.662, 4.494, 5.515], [1.933, 8.987, 5.515], [4.527, 4.494, 5.515], [1.628, 2.819, 5.515], [-0.967, 7.313, 5.515], [6.816, 2.819, 5.515], [4.222, 7.313, 5.515], [9.411, 1.674, 5.515], [6.817, 6.168, 5.515], [4.222, 1.674, 5.515], [1.628, 6.168, 5.515], [-0.0, 2.996, 6.701], [-2.595, 7.49, 6.701], [5.189, 2.996, 6.701], [2.594, 7.49, 6.701], [2.594, 1.498, 6.701], [-0.0, 5.992, 6.701], [7.783, 1.498, 6.701], [5.189, 5.992, 6.701], [0.0, 0.0, 8.281], [-2.594, 4.494, 8.281], [5.189, 0.0, 8.281], [2.594, 4.494, 8.281], [2.038, 0.0, 8.281], [-0.557, 4.494, 8.281], [7.227, 0.0, 8.281], [4.632, 4.494, 8.281], [1.576, 2.729, 8.281], [-1.019, 7.223, 8.281], [6.765, 2.729, 8.281], [4.17, 7.223, 8.281], [-1.019, 1.765, 8.281], [-3.613, 6.259, 8.281], [4.17, 1.765, 8.281], [1.576, 6.259, 8.281], [0.003, 2.989, 9.727], [-2.596, 7.489, 9.709], [5.19, 3.002, 9.728], [2.585, 7.49, 9.727], [2.603, 1.5, 9.728], [-0.006, 5.983, 9.727], [7.782, 1.498, 9.713], [5.181, 6.001, 9.727], [5.197, 8.978, 11.261], [7.784, 4.505, 11.262], [-0.014, 8.984, 11.262], [2.591, 4.494, 11.232], [-3.153, 8.998, 11.186], [-0.568, 4.454, 11.221], [2.005, 8.997, 11.178], [4.618, 4.522, 11.184], [1.601, 2.727, 11.186], [-1.015, 7.221, 11.184], [6.782, 2.753, 11.179], [4.134, 7.254, 11.219], [9.369, 1.733, 11.181], [6.755, 6.252, 11.187], [4.208, 1.776, 11.224], [1.556, 6.236, 11.184], [0.032, 2.913, 12.612], [-2.599, 7.487, 12.55], [5.235, 3.073, 12.612], [2.495, 7.501, 12.61], [2.643, 1.486, 12.616], [-0.046, 5.954, 12.614], [7.779, 1.502, 12.563], [5.164, 6.05, 12.614], [9.026, 8.6, 14.827], [6.203, 8.064, 14.818], [3.586, 7.2, 15.094], [11.179, 6.639, 15.126], [6.822, 10.908, 15.125], [4.191, 10.08, 14.846], [11.786, 9.323, 14.833], [4.944, 13.026, 15.091], [2.15, 12.11, 14.831], [9.6, 11.293, 15.1], [8.085, 5.881, 14.843], [0.128, 13.979, 15.128], [7.78, 13.504, 14.063], [10.562, 8.258, 17.356], [7.766, 7.52, 17.3], [5.033, 6.802, 17.421], [12.612, 6.128, 17.432], [8.513, 10.244, 17.423], [5.729, 9.57, 17.357], [2.976, 8.903, 17.332], [6.55, 12.412, 17.429], [3.774, 11.664, 17.332], [0.985, 10.975, 17.334], [4.564, 14.495, 17.418], [1.82, 13.714, 17.362], [9.326, 13.006, 17.429], [12.156, 7.75, 19.778], [9.362, 7.059, 19.778], [6.568, 6.367, 19.778], [3.774, 5.676, 19.778], [10.161, 9.824, 19.778], [7.367, 9.133, 19.778], [4.572, 8.441, 19.778], [8.165, 11.898, 19.778], [5.371, 11.207, 19.778], [2.577, 10.515, 19.778], [6.169, 13.972, 19.778], [3.375, 13.281, 19.778], [0.581, 12.589, 19.778], [8.963, 8.672, 22.131], [6.169, 7.98, 22.131], [3.375, 7.289, 22.131], [10.959, 6.598, 22.131], [6.967, 10.746, 22.131], [4.173, 10.054, 22.131], [11.757, 9.363, 22.131], [4.972, 12.82, 22.131], [2.178, 12.128, 22.131], [9.762, 11.437, 22.131], [8.165, 5.906, 22.131], [0.182, 14.202, 22.131], [7.766, 13.511, 22.131]]}, "structure_relaxed_by_DFT": {"cell_angstrom": [[10.378, 0.0, 0.0], [-5.189, 8.988, 0.0], [0.0, 0.0, 27.631]], "elements": ["Ta", "Ta", "Ta", "Ta", "N", "N", "N", "N", "N", "N", "N", "N", "N", "N", "N", "N", "Ta", "Ta", "Ta", "Ta", "Ta", "Ta", "Ta", "Ta", "Ta", "Ta", "Ta", "Ta", "N", "N", "N", "N", "N", "N", "N", "N", "N", "N", "N", "N", "Ta", "Ta", "Ta", "Ta", "Ta", "Ta", "Ta", "Ta", "Ta", "Ta", "Ta", "Ta", "N", "N", "N", "N", "N", "N", "N", "N", "N", "N", "N", "N", "Ta", "Ta", "Ta", "Ta", "Ta", "Ta", "Ta", "Ta", "Ag", "Ag", "Ag", "Ag", "Ag", "Ag", "Ag", "Ag", "Ag", "Ag", "Ag", "Ag", "Ag", "Ag", "Ag", "Ag", "Ag", "Ag", "Ag", "Ag", "Ag", "Ag", "Ag", "Ag", "Ag", "Ag", "Ag", "Ag", "Ag", "Ag", "Ag", "Ag", "Ag", "Ag", "Ag", "Ag", "Ag", "Ag", "Ag", "Ag", "Ag", "Ag", "Ag", "Ag", "Ag", "Ag", "Ag", "Ag", "Ag", "Ag", "Ag", "Ag"], "positions_angstrom": [[5.189, 8.987, 5.5], [7.783, 4.494, 5.5], [-0.0, 8.987, 5.5], [2.594, 4.494, 5.5], [-3.256, 8.987, 5.515], [-0.662, 4.494, 5.515], [1.933, 8.987, 5.515], [4.527, 4.494, 5.515], [1.628, 2.819, 5.515], [-0.967, 7.313, 5.515], [6.816, 2.819, 5.515], [4.222, 7.313, 5.515], [9.411, 1.674, 5.515], [6.817, 6.168, 5.515], [4.222, 1.674, 5.515], [1.628, 6.168, 5.515], [-0.0, 2.996, 6.701], [-2.595, 7.49, 6.701], [5.189, 2.996, 6.701], [2.594, 7.49, 6.701], [2.594, 1.498, 6.701], [-0.0, 5.992, 6.701], [7.783, 1.498, 6.701], [5.189, 5.992, 6.701], [0.0, 0.0, 8.281], [-2.594, 4.494, 8.281], [5.189, 0.0, 8.281], [2.594, 4.494, 8.281], [2.038, 0.0, 8.281], [-0.557, 4.494, 8.281], [7.227, 0.0, 8.281], [4.632, 4.494, 8.281], [1.576, 2.729, 8.281], [-1.019, 7.223, 8.281], [6.765, 2.729, 8.281], [4.17, 7.223, 8.281], [-1.019, 1.765, 8.281], [-3.613, 6.259, 8.281], [4.17, 1.765, 8.281], [1.576, 6.259, 8.281], [0.002, 2.991, 9.715], [-2.595, 7.49, 9.699], [5.191, 3.001, 9.715], [2.588, 7.49, 9.715], [2.602, 1.499, 9.715], [-0.004, 5.984, 9.715], [7.783, 1.498, 9.694], [5.184, 5.998, 9.715], [5.194, 8.986, 11.236], [7.782, 4.498, 11.235], [-0.005, 8.985, 11.235], [2.594, 4.494, 11.196], [-3.158, 9.0, 11.16], [-0.572, 4.466, 11.186], [2.013, 8.988, 11.142], [4.622, 4.509, 11.164], [1.592, 2.73, 11.164], [-1.006, 7.222, 11.161], [6.774, 2.75, 11.142], [4.153, 7.248, 11.186], [9.37, 1.744, 11.143], [6.756, 6.247, 11.161], [4.198, 1.767, 11.186], [1.566, 6.243, 11.163], [0.023, 2.941, 12.589], [-2.595, 7.491, 12.52], [5.222, 3.045, 12.587], [2.531, 7.498, 12.588], [2.636, 1.501, 12.584], [-0.021, 5.952, 12.583], [7.782, 1.499, 12.516], [5.164, 6.03, 12.583], [9.015, 8.642, 14.73], [6.166, 8.025, 14.714], [3.564, 7.171, 15.049], [11.159, 6.667, 15.053], [6.809, 10.868, 15.053], [4.184, 10.028, 14.748], [11.744, 9.355, 14.736], [4.981, 13.022, 15.042], [2.196, 12.132, 14.729], [9.58, 11.325, 15.048], [8.131, 5.865, 14.74], [0.159, 13.984, 15.058], [7.774, 13.499, 14.014], [10.557, 8.267, 17.266], [7.768, 7.516, 17.165], [5.044, 6.792, 17.325], [12.602, 6.121, 17.333], [8.505, 10.237, 17.324], [5.723, 9.553, 17.266], [2.964, 8.895, 17.216], [6.558, 12.398, 17.331], [3.786, 11.652, 17.215], [0.99, 10.986, 17.214], [4.569, 14.502, 17.322], [1.838, 13.71, 17.269], [9.332, 13.012, 17.333], [12.159, 7.749, 19.628], [9.365, 7.057, 19.628], [6.571, 6.366, 19.628], [3.777, 5.675, 19.628], [10.164, 9.823, 19.628], [7.37, 9.132, 19.628], [4.575, 8.44, 19.628], [8.168, 11.897, 19.628], [5.374, 11.206, 19.628], [2.58, 10.514, 19.628], [6.172, 13.971, 19.628], [3.378, 13.28, 19.628], [0.584, 12.588, 19.628], [8.966, 8.67, 21.981], [6.172, 7.979, 21.981], [3.378, 7.288, 21.981], [10.962, 6.596, 21.981], [6.97, 10.745, 21.981], [4.176, 10.053, 21.981], [11.76, 9.362, 21.981], [4.974, 12.819, 21.981], [2.18, 12.127, 21.981], [9.764, 11.436, 21.981], [8.168, 5.905, 21.981], [0.185, 14.201, 21.981], [7.769, 13.51, 21.981]]}, "work_of_adhesion_is_capped": "The calculated work to part is larger than the metal's own work of cohesion, so the work of adhesion is the latter. The work to part is the interface's, and a margin of under about 0.1 J/m² doesn't settle which would break first.", "run_times": ["search of a film's placings with PET-MAD (124 atoms): 62 s on 16 vCPUs (Intel Xeon).", "r²SCAN+rVV10 relaxation of a slab, 5 runs (52 to 124 atoms): 46 to 941 s each on 16 vCPUs (AMD EPYC, Intel Xeon)."]}